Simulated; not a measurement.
{"formula": "LaCdNpO6", "space_group": "P-31c", "property": "Mössbauer parameters", "of": {"nucleus": "237Np"}, "method": {"name": "r²SCAN", "program": "dft", "known_error": "In our tests its isomer shifts missed 6 measured ones by 6 mm/s on average, of a range of 92."}, "notes": ["The parameters are for atoms at rest. They are calculated with harder PAW data than usual. Velocities are for the γ ray of 59.54 keV. The coupling is eQVzz, for the ground level's tabulated quadrupole moment Q of +3886 mb (Stone, IAEA, INDC(NDS)-0833, 2021).", "The isomer shift is against NpAl₂, from the density at the nucleus by a straight line that is fitted to the measured shifts of 6 sites. So few sites, of which only one is in a metal, make the known error itself unsure. The one of Np(VI) was missed by 16 mm/s when it was left out of the fit. We haven't compared this nucleus's calculated couplings with measured ones.", "Spin–orbit coupling is left out, which can move the gradients at and beside Np. In our tests it moved some heavy elements' by next to nothing, and Bi's in Bi₂Se₃ by over half.", "The remaining notes are on the crystal's structure and ground state.", "Where empty 5f levels set the gap, that in r²SCAN can be far narrower than a hybrid functional's, and we haven't tested it against measurement.", "With spin–orbit coupling a gap in r²SCAN is usually too narrow, so it needn't be nearer the real one than the gap without."], "structure": {"cell": {"a": 5.629, "c": 10.243}, "sites": [["La", "2b", 0, 0, 0], ["Cd", "2c", "1/3", "2/3", 0.25], ["Np", "2d", "2/3", "1/3", 0.25], ["O", "12i", 0.0383, 0.371, 0.6383]], "relaxed_in": "r²SCAN", "starting_structure": "a calculated one from the Alexandria database"}, "values": {"sites": {"Np": {"isomer_shift_mm_per_s": -83, "quadrupole_coupling_mm_per_s": -2.32, "Vzz_1e21_V_per_m2": -1.19, "asymmetry": 0, "Vzz_axis": "along c"}}}, "ground_state": {"method": "r²SCAN", "program": "dft", "energy_above_hull_meV_per_atom": 77, "magnetic_order": "none"}, "run_times": {"this_property": ["r²SCAN single point with electric field gradients (18 atoms, 196 k-points, 800 eV cutoff): 48 s on 4 vCPUs (Intel Xeon)."]}}